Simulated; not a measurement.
{"formula": "Cu3TaS4", "space_group": "P-43m", "property": "elastic stiffness", "method": {"name": "r²SCAN, from the stresses under strains of about 1% with the atoms relaxed, at 0 K", "program": "dft", "known_error": "In our tests of r²SCAN on semiconductors and insulators without moments, the bulk modulus was typically 6% from the measured one (167 crystals), and the shear modulus 4%, mostly too high (57)."}, "notes": ["The constants are the independent ones, in Voigt's notation.", "The first three moduli are a polycrystal's, as Hill's means of Reuss's and Voigt's bounds, and they give the sound speeds and the Debye temperature. The hydrostatic bulk modulus is a single crystal's, in the limit of zero pressure. The minimum conductivity is Cahill's estimate of what vibrations alone would carry in the same solid fully disordered, at high temperature, and isn't the crystal's.", "An elastically stable crystal can still have unstable vibrations.", "The values leave out spin–orbit coupling.", "The remaining notes are on the crystal's structure and ground state.", "r²SCAN puts Cu's and Ag's filled d levels too high, so such a compound's gap is typically 0.6 to 1.1 eV too narrow, and can close."], "values": {"bulk_modulus_GPa": 42.3, "shear_modulus_GPa": 26.9, "young_modulus_GPa": 66.6, "poisson_ratio": 0.24, "elastically_stable": true, "elastic_constants_GPa": {"C11": 97.5, "C12": 14.7, "C44": 20.0}, "density_g_per_cm3": 5.01, "hydrostatic_bulk_modulus_GPa": 42.3, "bulk_modulus_bounds_GPa": [42.3, 42.3], "shear_modulus_bounds_GPa": [25.2, 28.6], "universal_anisotropy_index": 0.66, "bulk_over_shear_modulus": 1.58, "young_moduli_along_x_y_z_GPa": [93.6, 93.6, 93.6], "linear_compressibilities_along_x_y_z_per_TPa": [7.88, 7.88, 7.88], "longitudinal_sound_speed_km_per_s": 3.95, "transverse_sound_speed_km_per_s": 2.32, "mean_sound_speed_km_per_s": 2.57, "debye_temperature_K": 278, "minimum_lattice_thermal_conductivity_W_per_m_K": 0.63}, "structure": {"cell": {"a": 5.493}, "sites": [["Cu", "3c", 0, 0.5, 0.5], ["Ta", "1b", 0.5, 0.5, 0.5], ["S", "4e", 0.2576, 0.2576, 0.2576]], "relaxed_in": "r²SCAN", "starting_structure": "a calculated one from the Materials Project"}, "ground_state": {"method": "r²SCAN", "program": "dft", "energy_above_hull_meV_per_atom": 0, "magnetic_order": "none"}, "run_times": {"this_property": ["r²SCAN relaxation in a fixed cell for the elastic constants, 3 runs (8 atoms, 108 k-points): from 12 s (1 step) to 70 s (5 steps) on 4 vCPUs (AMD EPYC), summing to 1.9 min."]}}